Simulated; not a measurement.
{"formula": "CaCuMnSe3", "space_group": "P2_1/m", "property": "magnetic ground state among collinear orders", "method": {"name": "r²SCAN", "program": "dft", "known_error": "On metals of V to Ni other than oxides and halides in our tests, it told rightly whether a magnet has a net moment or is an antiferromagnet in 82 of 96, made strong magnets' net moments 14% too large on average, and gave moments to 13 of 22 that have no magnetic order. Its competing phases and elements may have used any of our builds. Put on one zero, their energies agreed within 0.13 meV per atom in nine of ten, but about one magnetic run in fifty ended in another state."}, "notes": ["The moments are spins alone, and a site's is that within a sphere whose radius is about 0.4 of its atom's shortest bond.", "A label such as Se1 counts that element's sites, in the structure's order.", "The polarisation is averaged over about 0.1 eV.", "Moments that are too large can reverse the polarisation's sign, as they do in iron.", "In our tests r²SCAN made most magnetic metals' net moments too large, a few by over half. A weak moment can be several times too large, and even a large one may not be real.", "Without a U, r²SCAN can turn an insulating sulfide or selenide with moments into a metal, as r²SCAN did GaV₄S₈ in our tests, though most such metals had no gap in HSE06 either."], "caution": "Some of these results are doubtful; see the notes after them.", "structure": {"cell": {"a": 7.873, "b": 3.892, "c": 8.577, "beta": 103.82}, "sites": [["Ca", "2e", 0.1907, 0.25, 0.2379], ["Cu", "2e", 0.0789, 0.25, 0.582], ["Mn", "2e", 0.672, 0.25, 0.1563], ["Se", "2e", 0.1034, 0.25, 0.8697], ["Se", "2e", 0.5632, 0.25, 0.8487], ["Se", "2e", 0.7532, 0.25, 0.4693]], "relaxed_in": "r²SCAN", "starting_structure": "a calculated one from the Alexandria database"}, "values": {"magnetic_order": "ferromagnetic", "kind_of_order_is_decided_in_this_method": true, "net_moment_μB_per_formula_unit": 4.07, "magnetisation_T": 0.37, "site_moments_μB": {"Cu": -0.07, "Mn": 4.07, "Se1": -0.03, "Se2": -0.06, "Se3": -0.06}, "spin_polarisation_at_fermi_level_percent": 77, "list_of_orders": [{"order": "parallel spins", "energy_meV_per_magnetic_atom": 0}, {"order": "spins opposed in all of the Mn–Mn pairs at 3.85 Å, none at 6.65 Å and none at 7.12 Å", "energy_meV_per_magnetic_atom": 18.0}, {"order": "spins opposed in none of the Mn–Mn pairs at 3.85 Å, all at 6.65 Å and all at 7.12 Å", "energy_meV_per_magnetic_atom": 18.7}, {"order": "spins opposed in all of the Mn–Mn pairs at 3.85 Å, all at 6.65 Å and all at 7.12 Å", "energy_meV_per_magnetic_atom": 23}]}, "ground_state": {"method": "r²SCAN", "program": "dft", "energy_above_hull_meV_per_atom": 85}, "notes_on_the_results": {"notes": ["By their coarse meshes of k-points, the list's energies can be several meV off.", "This is the lowest state found from ten collinear starts. The list's distances and energies, per Mn, are from rougher runs with fewer k-points, on the structure relaxed from parallel spins. With the two compared states relaxed and with the full k-points, the best other state lies 14.3 meV per Mn higher. The list leaves out further states, from +30 up.", "It isn't a half-metal: the minority spin has a gap of 1.01 eV, but the Fermi level lies 0.12 eV below it."]}}